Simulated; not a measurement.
{"formula": "YCoAl4", "space_group": "Pmma", "property": "plasma frequency and Fermi velocity", "method": {"name": "r²SCAN", "program": "The DFT code and BoltzTraP2 26.3.1", "known_error": "In our tests on 28 metals, its plasma frequencies missed the measured ones by 13% in the median and were mostly too high, most of all in the magnets Fe and FeSn, at 1.7 and 2.6 times the measured."}, "notes": ["BoltzTraP2 interpolated the bands from 450 irreducible k-points. The sums over the Fermi surface are at 300 K, without spin–orbit coupling. The plasma frequency is Drude's, unscreened. All electrons are taken to have one mean free path λ, which isn't calculated. Correlations that make electrons heavier are left out.", "The remaining notes are on the crystal's structure and ground state.", "r²SCAN puts the magnetic metals Cr, Fe and Co too low in energy beside many of their compounds, so one that has been made can seem unstable, most of all where that element is among its competing phases."], "caution": "The crystal's structure or ground state is in some doubt; see the notes after the results.", "structure": {"cell": {"a": 7.596, "b": 3.971, "c": 6.699}, "sites": [["Y", "2e", 0.25, 0, 0.3852], ["Co", "2e", 0.25, 0, 0.8118], ["Al", "2a", 0, 0, 0], ["Al", "2f", 0.25, 0.5, 0.043], ["Al", "4j", 0.0694, 0.5, 0.6957]], "relaxed_in": "r²SCAN", "starting_structure": "a calculated one from the Alexandria database"}, "values": {"plasma_frequency_eV": 2.14, "rms_fermi_velocity_1e5_m_per_s": 3.05, "resistivity_times_mean_free_path_1e-16_ohm_m2": 39.7, "lowest_plasma_frequency_eV": 2.08, "highest_plasma_frequency_eV": 2.18, "resistivity_times_mean_free_path_along_best_axis_1e-16_ohm_m2": 36.5, "resistivity_times_mean_free_path_along_worst_axis_1e-16_ohm_m2": 42.9}, "ground_state": {"method": "r²SCAN", "program": "dft", "energy_above_hull_meV_per_atom": 5, "magnetic_order": "none"}, "notes_on_the_results": {"notes": ["The plasma frequency is 2.18 eV along a, 2.15 along c and 2.08 along b, with a root mean square of 2.14. On their own k-mesh, these sums have 0.32 states per eV and atom at the Fermi level.", "The resistivity times λ is 36.5 × 10⁻¹⁶ Ω m² along a, 40.1 along b and 42.9 along c, with a harmonic mean of 39.7.", "The remaining notes are on the crystal's structure and ground state.", "Learned potentials relaxed some other structures of this formula and put them higher, and DFT didn't calculate them, so one may still be lower."]}, "run_times": {"this_property": ["r²SCAN single point with band energies, 5 runs (12 atoms, 224 k-points): from 6 s (bands at 75 k-points) to 13 s (bands at 320 k-points) on 16 vCPUs (AMD EPYC), summing to 52 s.", "BoltzTraP2, band interpolation and Boltzmann transport, 3 runs (12 atoms, 8 bands): from 4 s (75 irreducible k-points) to 5 s (450 irreducible k-points) on 4 vCPUs (AMD EPYC), summing to 13 s.", "Together these used 15 vCPU-minutes."]}}